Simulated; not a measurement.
{"formula": "Ni2Mn3Ti(PO4)6", "space_group": "P1", "property": "magnetic ground state among collinear orders", "method": {"name": "r²SCAN+U (U = 2.4 eV on Ni, 1.7 eV on Mn and 1.4 eV on Ti)", "program": "dft", "known_error": "On oxides and halides with a U in our tests, it told rightly whether a magnet has a net moment or is an antiferromagnet in 158 of 184, missed measured ordered moments by 0.3 μB on average, and gave an order to 10 of 11 that really have none. Its competing phases and elements may have used any of our builds. Put on one zero, their energies agreed within 0.13 meV per atom in nine of ten, but about one magnetic run in fifty ended in another state."}, "notes": ["The moments are spins alone, and a site's is that within a sphere whose radius is about 0.4 of its atom's shortest bond.", "A label such as Ni2 counts that element's sites, in the structure's order.", "In our tests on oxides, the gap in r²SCAN with a U missed measured ones by 0.5 eV on average, and was about as often too wide as too narrow.", "With a U, an order of the d orbitals can distort a crystal far more than it really does."], "caution": "Some of these results are doubtful; see the notes after them.", "structure": {"cell": {"a": 8.231, "b": 8.434, "c": 8.445, "alpha": 119.89, "beta": 118.56, "gamma": 90.02}, "sites": [["Ni", "1a", 0, 0, 0], ["Ni", "1a", 0.4985, 0.4974, 0.9942], ["Mn", "1a", 0.1394, 0.855, 0.71], ["Mn", "1a", 0.3644, 0.6415, 0.2855], ["Mn", "1a", 0.6426, 0.357, 0.716], ["Ti", "1a", 0.8549, 0.1386, 0.2838], ["P", "1a", 0.0424, 0.2432, 0.7841], ["P", "1a", 0.2534, 0.457, 0.4973], ["P", "1a", 0.4516, 0.9617, 0.2166], ["P", "1a", 0.5467, 0.0445, 0.7933], ["P", "1a", 0.7517, 0.5435, 0.5031], ["P", "1a", 0.955, 0.7414, 0.1953], ["O", "1a", 0.0541, 0.0815, 0.8238], ["O", "1a", 0.0948, 0.257, 0.3239], ["O", "1a", 0.1176, 0.6792, 0.1696], ["O", "1a", 0.1909, 0.6168, 0.6217], ["O", "1a", 0.2396, 0.3974, 0.9391], ["O", "1a", 0.2523, 0.9463, 0.0495], ["O", "1a", 0.3146, 0.4911, 0.3718], ["O", "1a", 0.3835, 0.0091, 0.8205], ["O", "1a", 0.417, 0.4405, 0.681], ["O", "1a", 0.4531, 0.7627, 0.1824], ["O", "1a", 0.5029, 0.1217, 0.444], ["O", "1a", 0.5222, 0.8917, 0.5842], ["O", "1a", 0.5581, 0.2467, 0.8272], ["O", "1a", 0.5902, 0.5491, 0.3127], ["O", "1a", 0.6081, 0.0072, 0.1821], ["O", "1a", 0.6832, 0.501, 0.6206], ["O", "1a", 0.7481, 0.0731, 0.9816], ["O", "1a", 0.7517, 0.5788, 0.0116], ["O", "1a", 0.8272, 0.3852, 0.3957], ["O", "1a", 0.8834, 0.316, 0.8167], ["O", "1a", 0.9113, 0.7412, 0.6838], ["O", "1a", 0.9349, 0.9057, 0.1573], ["O", "1a", 0.9778, 0.7975, 0.4047], ["O", "1a", 0.9825, 0.1638, 0.5498]], "relaxed_in": "r²SCAN+U (U = 2.4 eV on Ni, 1.7 eV on Mn and 1.4 eV on Ti)", "starting_structure": "a calculated one from the Materials Project"}, "values": {"magnetic_order": "ferrimagnetic", "kind_of_order_is_decided_in_this_method": true, "net_moment_μB_per_formula_unit": 7.0, "magnetisation_T": 0.19, "site_moments_μB": {"Ni2": 1.75, "Ni1": 1.74, "Mn3": 2.63, "Mn1": 3.3, "Mn2": -3.29, "O12": -0.04, "O22": 0.03, "O14": 0.03, "O10": 0.04, "O11": 0.03, "O6": 0.05}, "list_of_orders": [{"order": "the ground state's order (spins opposed in none of the Mn3–Ni2 pairs at 2.87 Å, all of the Mn2–Ni2 pairs at 2.89 Å, none of the Mn1–Ni1 pairs at 2.92 Å and all of the Mn1–Mn2 pairs at 4.41 Å)", "energy_meV_per_magnetic_atom": -1.2}, {"order": "spins opposed in none of the Mn3–Ni2 pairs at 2.87 Å, all of the Mn2–Ni2 pairs at 2.89 Å, all of the Mn1–Ni1 pairs at 2.92 Å and all of the Mn1–Mn2 pairs at 4.41 Å", "energy_meV_per_magnetic_atom": -0.6}, {"order": "parallel spins", "energy_meV_per_magnetic_atom": 0}, {"order": "spins opposed in all of the Mn3–Ni2 pairs at 2.87 Å, none of the Mn2–Ni2 pairs at 2.89 Å, none of the Mn1–Ni1 pairs at 2.92 Å and all of the Mn1–Mn2 pairs at 4.41 Å", "energy_meV_per_magnetic_atom": 0.5}, {"order": "Mn opposed to Ni (spins opposed in all of the Mn3–Ni2 pairs at 2.87 Å, all of the Mn2–Ni2 pairs at 2.89 Å, all of the Mn1–Ni1 pairs at 2.92 Å and none of the Mn1–Mn2 pairs at 4.41 Å)", "energy_meV_per_magnetic_atom": 1.9}]}, "ground_state": {"method": "r²SCAN+U", "program": "dft", "energy_above_hull_meV_per_atom": 42}, "notes_on_the_results": {"notes": ["By their coarse meshes of k-points, the list's energies can be several meV off.", "The crystal's relaxation began in space group R3 with 36 atoms in the primitive cell, and didn't keep that symmetry.", "Spins are parallel out to 2.87 Å, and opposed in all of the Mn2–Ni2 pairs at 2.89 Å and in none of the Mn1–Ni1 pairs at 2.92 Å.", "This is the lowest state found from 42 collinear starts. The list's distances and energies, per Ni or Mn atom, are from rougher runs with fewer k-points, on the structure relaxed from parallel spins. With the full k-points, and relaxed only where that promised a gain, this state lies 1.2 meV per Ni or Mn atom below parallel spins. Relaxing this order promised next to no gain, so its structure is the one to which the parallel start relaxed. The list leaves out further states, from +0.1 up.", "The electrons with a U may settle in several states, and this is the lowest that a search found in this cell. The orbitals with a U have less symmetry than the starting structure, and the atoms were free to follow. A run that starts from free atoms' orbitals, with high parallel spins, ends instead in a metal. That lies 5 meV per atom above the lowest state that a search of the orbitals finds, with both on a starting guess that a learned potential had relaxed and DFT hadn't."]}}